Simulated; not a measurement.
{"formula": "Ti2WPd", "space_group": "P4/mmm", "property": "Bader charges", "method": {"name": "r²SCAN, with Bader's analysis of the density", "program": "our DFT code", "known_error": "In our tests on over 100 crystals, our DFT code's and VASP's mean charges of an element differed by 0.01 e in the median, and by about 0.3 e at most, in perchlorates, where our DFT code's match a calculation with all the electrons."}, "notes": ["A Bader charge is not an oxidation state: in a salt it's usually smaller, and in an alloy it also counts how the atoms share the space.", "Our own script averages the atoms' charges, and gives any maximum of the density on a bond between two like atoms of a non-metal or metalloid to those atoms.", "Electrons between the atoms, as in an electride, count as an atom's unless the density has a maximum there.", "The values leave out spin–orbit coupling."], "structure": {"cell": {"a": 3.164, "c": 6.275}, "sites": [["Ti", "2g", 0, 0, 0.2403], ["W", "1c", 0.5, 0.5, 0], ["Pd", "1d", 0.5, 0.5, 0.5]], "relaxed_in": "r²SCAN", "starting_structure": "a calculated one from the Open Quantum Materials Database"}, "values": {"mean_charges_e": {"Ti": 1.27, "W": -1.25, "Pd": -1.3}, "mean_basin_volumes_Å3": {"Ti": 10.1, "W": 21.6, "Pd": 21.0}}, "ground_state": {"method": "r²SCAN", "program": "our DFT code", "energy_above_hull_meV_per_atom": 0, "magnetic_order": "none"}, "run_times": {"this_property": ["Our DFT code, r²SCAN single point with Bader charges (4 atoms, 3,388 k-points): 21 s on 4 vCPUs (AMD EPYC)."]}}